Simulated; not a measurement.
{"formula": "AcIrF7", "space_group": "P2_1", "property": "refractive index and optical absorption", "method": {"name": "r²SCAN by independent particles, moved to HSE06's gap, without excitons, local fields, phonons or spin–orbit coupling", "program": "dft", "known_error": "We have no test on magnets, and in our tests on 54 other crystals with direct gaps over 1.2 eV, it missed the refractive index measured below the gap by 3% on average."}, "notes": ["Spin–orbit coupling, which is left out, may change the gap and this spectrum.", "The onsets share the error of HSE06's gap. In our one test on a magnet of a 4d or 5d metal HSE06's gap was about 2 eV wider than the measured one, and in 44 magnetic insulators of 3d metals it missed by 0.7 eV on average.", "Coordinates of k are in the reciprocal axes of the conventional cell.", "The remaining notes are on the crystal's structure and ground state.", "With spin–orbit coupling a gap in r²SCAN is usually too narrow, so it needn't be nearer the real one than the gap without.", "The magnetic orders were compared without spin–orbit coupling, which is strong on Ir, and can change which is lowest.", "r²SCAN can choose the wrong magnetic order, or give one to a crystal that really has none."], "caution": "Some of these results are doubtful; see the notes after them.", "structure": {"cell": {"a": 6.526, "b": 5.502, "c": 8.596, "beta": 100.7}, "sites": [["Ac", "2a", 0.1704, 0, 0.1872], ["Ir", "2a", 0.3009, 0.0092, 0.7188], ["F", "2a", 0.0428, 0.8188, 0.715], ["F", "2a", 0.0809, 0.6266, 0.0405], ["F", "2a", 0.1319, 0.2972, 0.7082], ["F", "2a", 0.2515, 0.9917, 0.4925], ["F", "2a", 0.3546, 0.0338, 0.9469], ["F", "2a", 0.4444, 0.6992, 0.2841], ["F", "2a", 0.5242, 0.225, 0.2649]], "relaxed_in": "r²SCAN", "starting_structure": "a guess, made by putting other elements into another crystal's structure, and relaxing or resizing it with learned potentials"}, "values": {"refractive_index_at_long_wavelengths": 1.61, "electronic_permittivity": 2.58, "refractive_index_at_589_nm": 1.77, "refractive_index_at_589_nm_by_polarisation": {"along b": 1.72, "at 15° from a": 1.73, "at 25° from c": 1.85}, "birefringence_at_long_wavelengths": 0.042, "birefringence_at_589_nm": 0.133, "abbe_number": null, "onset_of_direct_absorption_at_1_per_μm_eV": 2.24, "onset_above_band_gap_eV": 0.02, "onset_of_direct_absorption_at_10_per_μm_eV": 2.28, "direct_absorption_at_589_nm_per_μm": 0, "efficiency_of_an_ideal_solar_cell_0.5_μm_thick_by_direct_absorption_percent": 5.4}, "ground_state": {"method": "r²SCAN", "program": "dft", "energy_above_hull_meV_per_atom": 0, "magnetic_order": "ferromagnetic", "kind_of_order_is_decided_in_this_method": false}, "notes_on_the_results": {"notes": ["Every transition is moved up by 1.62 eV, which makes the least direct gap 2.24 eV, as in HSE06. The band gap in HSE06 is 2.22 eV, and without phonons nothing is absorbed between the two.", "The transition across r²SCAN's least direct gap, at a point near k = (0, 0.46, 0.5), is forbidden or nearly so: its Kane energy 2|p|²/m is under 0.01 eV. No transition at that point up to 3.0 eV higher has a mean Kane energy of 1 eV. But absorption is strong just above that gap, so the transition across the least direct gap doesn't describe the edge.", "Up to 9 eV, the mean ε₂, smoothed by 0.1 eV, has peaks of 1.5 at 2.3 eV and 1.5 at 6.3 eV.", "The mean index doesn't rise from 656 nm to 486, where it is 1.68 and 1.42, so it has no Abbe number.", "Sunlight (AM1.5G) offers 10.3 mA/cm² above the band gap of 2.22 eV, of which a film 500 nm thick on a mirror, with no reflection at its front, absorbs 3.1. With only the radiative loss of a perfect absorber with that gap, a film's efficiency would be 5.4%. That is as uncertain as the absorption near the edge.", "The shift exceeds the gap that it corrects, so the strength of the absorption near the edge is uncertain. Where that absorption is strong, the index is uncertain too, even at long wavelengths. In a magnet one shift for all transitions is crude, and those within an ion's own shell, which colour many such crystals, are missing. If p, d or f levels of Ir form a band edge, spin–orbit coupling mixes them, which can brighten a weak or forbidden transition, though not one that parity forbids.", "The remaining notes are on the crystal's structure and ground state.", "The magnetic order is undecided, since the lowest states are too close to rank with confidence.", "Without a U, the gap in r²SCAN of a compound with moments on an open d shell can be several times too narrow."]}, "run_times": {"this_property": ["HSE06 single point with band energies (18 atoms, 24 k-points, bands at 7 k-points, spin-polarised): 2.0 min on 32 vCPUs (Intel Xeon).", "r²SCAN single point with independent-particle optics, 2 runs (18 atoms, 140 k-points, spin-polarised): 2.2 min (1 k-point for the optics, 59 empty bands) and 34 min (96 empty bands, k·p interpolation between the k-points) on 16 vCPUs (Intel Xeon).", "Together these used 11 vCPU-hours."]}}